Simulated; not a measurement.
{"capacitor": "A film of wurtzite AlN (0001), 8 cation planes thick, at the polar bulk's lattice, between Ag(110) electrodes", "model": "It's a periodic stack at 0 K, which starts as one domain with abrupt, coherent interfaces, though the search may move their outermost anions. One slab of the electrode joins the film's top to the next image's bottom, which shorts the capacitor. The cell's area is 41.6 Å², each plane has 5 of the film's cations, and the electrodes are strained onto it. Unless a change is named, the film starts stoichiometric, in whole bilayers. Polarisation is counted from the flat, layered form's, so it points to the metal-polar face.", "method": "Plane-wave PAW DFT in VASP 6.6.1 at 520 eV, with 4 irreducible k-points, Gaussian smearing of 0.15 eV and no spin. For each face the learned potential PET-MAD proposed structures, from a basin-hopping search of the registry and the outermost atoms' places, at one orientation of the electrode. Where it found several low ones, they were ranked by three DFT steps each, in a film of 6 cation planes whose middle was held as in the bulk. The whole stack's atoms and its third cell vector were then relaxed in r²SCAN+rVV10, with PET-MAD proposing the steps. Every other method is a single point on that structure. A barrier is the distance from the Fermi level to the film's band edge, extrapolated to its outermost cations along the straight line of the electrostatic potential at its middle's atoms, whose slope is the field. In a polar (001) fluorite that line is fitted with a tail from each face, which falls to 31% a plane, so its field is the one that the middle would have without the faces' distortions. r²SCAN+rVV10's edges are those of a crystal that repeats the film's middle, on a Γ-centred mesh and without spin–orbit coupling. Each other method's edges are those, moved by its difference from r²SCAN+rVV10 in the bulk. r²SCAN+rVV10, PBEsol, LDA and RPBE, whose gaps are too small, are each self-consistent in the whole stack, as is TASK, whose gap is wider. The values with HSE06's edges keep r²SCAN+rVV10's potential and Fermi level in the stack. The polarisation is the Berry phase of the crystal that repeats the middle, and the displacement field adds the electrons' response to the film's field, by PBEsol's optical permittivity. A layer's offset is null where it lacks a fifth or more of the bulk's anions. A contact is a pair within 1.2 times the sum of its covalent radii, and isn't a bond where anions lie between two metals.", "known_errors": "These ideal interfaces miss our marks against measured ones, which are rough, oxidised and full of defects. Our 52 barriers with HSE06's edges are a mean of 0.6 eV (28%) off, counting three that we couldn't calculate as wholly wrong, and their changes between electrodes 0.47 eV (94%), with 71% of signs right. In GaN the Fermi level always came out too near the valence band, by up to 1.2 eV. In our own tests, HSE06 in the whole stack differed from its edges alone by a mean of 0.15 eV, and by up to 0.7 (25%). An electrode twice as thick moved two stacks' barriers by up to 0.07 eV (3%), and Quantum ESPRESSO matched VASP's PBEsol barriers to a mean of 0.01 eV (under 1%). The barriers' changes on switching also miss our mark. Eight are a mean of 0.7 eV (130%) from measured ones, which is worse than guessing no change. SrRuO₃'s screening length on BaTiO₃ is 2.1 and 3.4 times two measured ones. An electrode twice as thick moved two stacks' changes by 0.05 eV (14 and 10%). Faces of nearly the same energy can have very different barriers, and the search can miss a lower one. Between HfO₂, Hf₀.₅Zr₀.₅O₂ and ZrO₂ on one electrode, beyond the usual shift between those films, 30% of the barriers differed by over 0.25 eV (14% of their mean), and the worst by 2.5 eV, which can reverse the change on switching. So such a difference may come from the face that was found, and not from the film or electrode.", "numerical_checks": "The relaxation took 9 DFT points, and left a largest force of 0.020 eV/Å. A single point with spin ended with no moment over 0.05 µB. A finer k-mesh moves PBEsol's barriers by up to 0.054 eV (1.3% of its gap), and the voltage across the film from -1.278 to -1.291 V (by 1%).", "doubts": ["The electrode is strained by up to 7.0%.", "Some of these results are doubtful; see the notes after them."], "the_film's_bulk": {"lattice": "stress-free", "atoms_in_its_cell": 4, "that_cell's_r²SCAN+rVV10_edges_A": [3.101, 3.101, 4.968], "angles_deg": [90.0, 90.0, 120.0], "gaps_eV": {"r²SCAN+rVV10": 4.93, "PBEsol": 4.22, "LDA": 4.32, "RPBE": 4.34, "TASK": 6.01, "HSE06": 5.67}, "the_polar_phase's_r²SCAN+rVV10_polarisation_across_the_film_uC_per_cm2": 135.2, "its_PBEsol_optical_permittivity": 4.7}, "the_electrodes": {"crystal": "fcc Ag", "face": "Ag(110)", "r²SCAN+rVV10_bulk_a_b_c_A": [4.084, 4.084, 4.084], "principal_strains_to_fit_the_film_percent": [-5.1, -7.0], "atomic_planes": 6, "atoms_in_its_first_plane": {"Ag": 4}}, "on_switching": {"about": "The downward state is the upward one inverted. Each polarity has its own lowest interfaces, so these include any change in their bonding or registry, which a real electrode may not follow. The effective screening length is ε₀ times the barrier's change over the displacement field's, and is negative where that bonding outweighs the imperfect screening.", "either_electrode": {"electron_barrier_with_the_polarisation_pointing_away_less_towards_it_eV": {"r²SCAN+rVV10": 1.41, "PBEsol": 1.28, "LDA": 1.29, "RPBE": 1.3, "TASK": 1.61, "the_methods_agree_in_sign": "yes", "PBEsol_on_a_finer_k-mesh": 1.29}, "r²SCAN+rVV10_effective_screening_length_A": 0.049}}, "polarised_upwards": {"outcome": "It stays polar, with 97% of the bulk's polarisation across its middle.", "between_the_outermost_cation_planes_A": 17.37, "barriers_at_the_bottom_and_top_eV": {"HSE06's edges on r²SCAN+rVV10's line-up": {"for_electrons": [4.06, 2.65], "for_holes": [1.57, 2.98]}, "r²SCAN+rVV10": {"for_electrons": [3.97, 2.55], "for_holes": [0.92, 2.34]}, "PBEsol": {"for_electrons": [3.39, 2.11], "for_holes": [0.8, 2.07]}, "LDA": {"for_electrons": [3.49, 2.2], "for_holes": [0.79, 2.08]}, "RPBE": {"for_electrons": [3.48, 2.17], "for_holes": [0.82, 2.13]}, "TASK": {"for_electrons": [4.91, 3.31], "for_holes": [1.06, 2.66]}, "PBEsol_on_a_finer_k-mesh": {"for_electrons": [3.44, 2.15], "for_holes": [0.74, 2.03]}}, "upward_field_in_the_film_MV_per_cm": {"r²SCAN+rVV10": -8.1, "PBEsol": -7.4, "LDA": -7.5, "RPBE": -7.5, "TASK": -9.2}, "r²SCAN+rVV10_in_the_middle": {"upward_polarisation_of_its_structure_at_no_field_uC_per_cm2": 131.0, "upward_displacement_field_uC_per_cm2": 127.6, "strain_across_the_film_percent": -0.4}, "r²SCAN+rVV10_cation_planes_from_the_bottom": {"height_A": [0.0, 2.48, 4.95, 7.42, 9.89, 12.37, 14.85, 17.37], "cations'_offset_above_their_layer's_anions_A": [0.54, 0.56, 0.56, 0.56, 0.56, 0.57, 0.57, 0.6], "that_offset_in_the_bulk_A": [0.59, 0.59, 0.59, 0.59, 0.59, 0.59, 0.59, 0.59], "states_at_the_Fermi_level_per_eV_and_cation": [0.0023, 0.00098, 9.5e-05, 1.6e-05, 5.4e-05, 0.00024, 0.0045, 0.02], "cations'_mean_Bader_charge_e": [2.39, 2.4, 2.4, 2.4, 2.4, 2.4, 2.4, 2.24]}, "r²SCAN+rVV10_interfaces": {"bottom": {"outermost_cations_to_the_electrode's_first_plane_A": 2.66, "that_plane's_buckling_A": 0.28, "outermost_non-metals'_heights_beyond_those_cations_A": {"N": [0.51, 0.51, 0.53, 0.57, 0.57]}, "contacts_from_the_film_to_the_electrode": [{"pair": "N–Ag", "per_nm2": 16.8, "shortest_and_mean_A": [2.23, 2.38]}, {"pair": "Al–Ag", "per_nm2": 16.8, "shortest_and_mean_A": [2.87, 2.99]}], "how_its_atoms_are_counted": "Some like atoms of neighbouring planes overlap in height. ", "Bader_charge_of_the_electrode's_nearer_half_e_per_nm2": 2.8, "outermost_non-metals'_mean_Bader_charges_e": {"N": -2.09}, "search": "PET-MAD relaxed 192 structures, and DFT tried 3. In J/m² over the chosen one they had 0.10, 0.00, 0.14 in r²SCAN+rVV10, roughly, and -0.05, 0.00, 0.17 on PET-MAD."}, "top": {"outermost_cations_to_the_electrode's_first_plane_A": 2.38, "outermost_non-metals'_heights_beyond_those_cations_A": {"N": [-0.62, -0.62, -0.6, -0.59, -0.59]}, "contacts_from_the_film_to_the_electrode": [{"pair": "Al–Ag", "per_nm2": 26.4, "shortest_and_mean_A": [2.68, 2.86]}], "how_its_atoms_are_counted": "Some like atoms of neighbouring planes overlap in height. ", "Bader_charge_of_the_electrode's_nearer_half_e_per_nm2": -4.64, "outermost_non-metals'_mean_Bader_charges_e": {"N": -2.39}, "search": "PET-MAD relaxed 192 structures, and DFT tried 4. In J/m² over the chosen one they had 0.04, 0.04, 0.06, 0.00 in r²SCAN+rVV10, roughly, and -0.07, -0.06, -0.04, 0.00 on PET-MAD."}}, "r²SCAN+rVV10_structure": {"formula": "N40Al40Ag24", "cell_A": [[0.0, 5.371, 0.0], [-7.752, 2.685, 0.0], [0.377, 2.131, 29.576]], "only_these_atoms_are_printed": "those from 0.7 Å inside the outermost cations' planes to 3.7 Å outside", "atoms_x_y_z_A": "Ag -6.13 4.40 -2.78; Ag -3.60 5.47 -2.78; Ag -1.01 0.89 -2.75; Ag -0.46 3.61 -2.63; Ag -3.08 2.84 -2.63; Ag -5.67 7.17 -2.50; N -5.95 3.49 -0.57; N -4.40 6.19 -0.57; N -1.30 0.82 -0.53; N -2.85 3.49 -0.51; N -7.50 6.19 -0.51; Al -5.95 5.28 -0.01; Al -2.84 5.29 -0.01; Al -7.50 2.61 0.00; Al -4.40 2.61 0.01; Al -1.30 2.60 0.02; N -5.95 5.29 16.75; N -1.30 2.61 16.75; N -2.84 5.29 16.76; N -4.41 2.61 16.77; N -7.50 7.96 16.77; Al -1.29 0.82 17.35; Al -2.85 3.50 17.35; Al -7.50 6.16 17.36; Al -4.40 6.18 17.37; Al -5.96 3.50 17.39; Ag -7.68 4.07 19.70; Ag -2.53 5.83 19.74; Ag -5.12 4.98 19.75; Ag -4.69 2.32 19.81; Ag -2.09 3.17 19.93; Ag -7.28 6.80 19.96"}}, "notes_on_the_results": {"doubts": ["In this stack, the bottom electrode's planes 1, 2, 3 and 4, counted from the film, rearranged, with atoms up to 1.2 Å (rms) from its crystal's sites.", "In this stack, the top electrode's planes 1, 2, 3 and 4, counted from the film, rearranged, with atoms up to 1.2 Å (rms) from its crystal's sites."]}, "run_times": ["r²SCAN+rVV10 relaxation of the film's bulk crystal in VASP (4 atoms): 126 s on 32 vCPUs (AMD EPYC).", "r²SCAN+rVV10, PBEsol, LDA, RPBE, TASK band edges of the film's bulk crystal in VASP (4 atoms): 22 s on 32 vCPUs (AMD EPYC).", "HSE06 band edges of the film's bulk crystal in VASP (4 atoms): 49 s on 32 vCPUs (AMD EPYC).", "r²SCAN+rVV10 Berry phases and PBEsol optical permittivity of the film's bulk crystal in VASP (4 atoms): 206 s on 32 vCPUs (Intel Xeon).", "r²SCAN+rVV10 relaxation of an electrode's bulk crystal in VASP (4 atoms): 285 s on 16 vCPUs (AMD EPYC).", "search for an interface's structure with the learned potential PET-MAD, 2 runs (64 atoms): 201 to 251 s each on 32 vCPUs (Intel Xeon).", "first relaxation of a capacitor with the learned potential PET-MAD, 7 runs (84 to 104 atoms): 26 to 52 s each on 8 vCPUs (AMD EPYC).", "r²SCAN+rVV10 relaxation of a capacitor in VASP, with steps from PET-MAD, 7 runs (84 to 104 atoms): 550 to 2,166 s each on 32 vCPUs (AMD EPYC, Intel Xeon).", "r²SCAN+rVV10 single point of a capacitor in VASP, with Bader charges by critic2 (104 atoms): 439 s on 32 vCPUs (AMD EPYC).", "PBEsol, LDA, RPBE single points of a capacitor in VASP (104 atoms): 393 s on 32 vCPUs (AMD EPYC).", "PBEsol single point of a capacitor in VASP (104 atoms): 485 s on 32 vCPUs (AMD EPYC).", "r²SCAN+rVV10 single point of a capacitor with spin in VASP (104 atoms): 820 s on 32 vCPUs (AMD EPYC).", "TASK single point of a capacitor in VASP (104 atoms): 257 s on 32 vCPUs (AMD EPYC).", "r²SCAN+rVV10 band edges and Berry phase of a crystal that repeats the film's middle in VASP (4 atoms): 51 s on 32 vCPUs (AMD EPYC)."]}